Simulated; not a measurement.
{"formula": "Ta2Nb5W", "space_group": "I4/mmm", "property": "orbital make-up of the electronic states", "method": {"name": "r²SCAN, with Löwdin's projections of the states", "program": "our DFT code", "known_error": "In our tests on 61 crystals, our DFT code and VASP agreed within 0.05 eV on a centre and 1 point on a share nine times in ten, but another choice of orbitals often changes a share by 10 to 60% of itself, and typically moves a centre by 0.1 eV, or by 0.3 for an early metal's d and 0.7 for a metal's p."}, "notes": ["Our DFT code projects the states on free atoms' orbitals, made orthogonal by Löwdin's method, and our own script averages over energy, so counts and shares are approximate.", "A shell's centre is the mean energy of the middle 80% of its filled states, over all its element's atoms, and its marks are the means around their 10% and 90% points. Its count includes its share of the bonds, so a formally empty shell has one too.", "Energies are from the Fermi level, and states are counted down to −17 eV. A shell may have gaps between its marks, so its centre is a mean and needn't be a level. Weight in a distant band can pull a mark far out, and the centre too.", "Densities of states are of both spins, and are converged to about 5%, except beside narrow peaks and in dips. Those at the Fermi level are averaged over about 0.1 eV, so beside a steep edge they take in its tail.", "The rest of the states lies in shells that aren't named, such as most elements' outer s, or in no orbital, as between the atoms. Most metals' empty p shells aren't projected on, so their neighbours' counts and shares take in part of that weight.", "These states are calculated without spin–orbit coupling, which would split Ta 5d and W 5d."], "structure": {"cell": {"a": 4.64, "c": 13.154}, "sites": [["Ta", "4e", 0, 0, 0.2509], ["Nb", "2a", 0, 0, 0], ["Nb", "8g", 0, 0.5, 0.1222], ["W", "2b", 0, 0, 0.5]], "relaxed_in": "r²SCAN", "starting_structure": "a calculated one from the Alexandria database"}, "values": {"filled_shells": {"Ta 5d": {"electrons_per_atom": 3.9, "centre_eV": -1.66, "lower_mark_eV": -3.5, "upper_mark_eV": -0.3}, "Nb 4d": {"electrons_per_atom": 4.3, "centre_eV": -1.77, "lower_mark_eV": -3.6, "upper_mark_eV": -0.3}, "W 5d": {"electrons_per_atom": 4.9, "centre_eV": -1.87, "lower_mark_eV": -3.5, "upper_mark_eV": -0.4}}, "states_at_the_fermi_level_per_eV_per_atom": 1.18, "mean_states_per_eV_per_atom_in_ranges_from_the_fermi_level": {"−1.5 to 0 eV": 1.4, "−0.3 to 0 eV": 1.43, "0 to 0.3 eV": 1.04, "0 to 1.5 eV": 0.57}, "shares_at_the_fermi_level_percent": {"Nb 4d": 55, "Ta 5d": 23, "W 5d": 8, "the rest": 14}, "states_at_the_fermi_level_per_eV_per_atom_of_its_element": {"Ta 5d": 1.07, "Nb 4d": 1.03, "W 5d": 0.79}}, "ground_state": {"method": "r²SCAN", "program": "our DFT code", "energy_above_hull_meV_per_atom": 20, "magnetic_order": "none"}, "notes_on_the_results": {"notes": ["Within 1.5 eV of the Fermi level the density of states, per eV and atom and averaged over about 0.1 eV, is highest (1.81) at −0.40 eV. It stays above half of that from −1.93 to +0.28 eV, which reaches beyond those 1.5 eV. Within 1.5 eV of the Fermi level it is lowest (0.36) at +1.30 eV."]}, "run_times": {"this_property": ["Our DFT code, r²SCAN single point with density of states (8 atoms, 8×8×8 k-mesh, 15×15×15 k-mesh for the density of states): 16 s on 16 vCPUs (AMD EPYC)."]}}